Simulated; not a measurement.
{"material": "amorphous W₆₂B₃₈", "nominal_atomic_percent": {"B": 38.0, "W": 62.0}, "how_its_cells_were_made": "The learned potential PET-MAD-S 1.6 cooled 6 melts of about 100 atoms (starting temperature 4500 K) at 120 K/ps, with its pressure corrected to DFT's, to 45% of their starting temperature, and then to 300 K in a few ps. VASP, in r²SCAN at one k-point, without spin, then relaxed each glass's atoms and volume at 0 K. So fast a quench leaves more disorder than a real glass has, and the composition may really crystallise or unmix.", "cell": "Number 4 of 6. One cell's values scatter about the glass's.", "atoms_in_the_cell": {"B": 38, "W": 62}, "structure": {"method": "A learned potential's quench, relaxed in r²SCAN by VASP.", "cubic_cell_side_angstrom": 10.695, "positions_angstrom": {"B": [[3.76, 4.76, 7.23], [3.94, 6.68, 4.82], [8.06, 6.66, 0.03], [2.7, 0.51, 5.83], [8.37, 6.78, 3.74], [0.95, 7.12, 2.44], [1.73, 5.88, 1.41], [6.98, 2.37, 9.34], [9.07, 2.6, 5.08], [5.3, 7.52, 5.82], [9.44, 9.2, 5.78], [2.78, 3.22, 3.21], [4.76, 10.65, 3.48], [7.91, 5.15, 6.75], [3.94, 5.25, 9.46], [1.93, 1.3, 9.46], [5.77, 3.02, 4.72], [10.56, 4.8, 8.82], [6.66, 0.79, 10.1], [10.06, 8.25, 10.07], [0.38, 1.5, 2.81], [2.87, 2.26, 1.65], [6.65, 3.4, 3.0], [3.35, 5.22, 5.56], [10.38, 1.89, 1.19], [6.81, 5.7, 8.04], [2.74, 6.12, 8.17], [2.28, 2.77, 10.67], [9.49, 3.83, 0.92], [5.26, 6.13, 1.76], [6.1, 9.01, 5.07], [5.61, 9.16, 3.1], [10.55, 9.57, 0.62], [7.11, 10.09, 8.54], [9.98, 0.02, 6.89], [9.25, 1.52, 6.4], [10.17, 7.7, 6.55], [2.9, 9.85, 10.2]], "W": [[8.72, 1.13, 8.52], [8.88, 6.33, 8.4], [1.83, 5.06, 9.94], [4.84, 6.78, 7.96], [5.21, 9.78, 9.92], [2.85, 8.52, 8.34], [8.39, 1.85, 0.38], [0.17, 2.69, 9.73], [10.39, 7.88, 4.27], [6.38, 0.1, 1.63], [9.6, 3.62, 7.12], [10.09, 0.43, 4.61], [7.68, 7.42, 6.03], [3.37, 2.92, 5.54], [3.71, 9.81, 1.71], [4.96, 0.85, 5.48], [0.89, 1.65, 7.2], [8.3, 9.77, 10.51], [6.49, 8.04, 1.26], [7.95, 9.16, 3.77], [5.42, 9.26, 7.18], [7.29, 1.37, 3.98], [3.72, 9.06, 4.78], [1.46, 4.52, 6.99], [1.15, 9.56, 6.23], [8.34, 4.09, 9.68], [1.96, 7.08, 5.97], [6.85, 7.86, 9.11], [10.19, 5.83, 0.2], [9.14, 9.0, 8.04], [0.62, 3.07, 4.59], [6.2, 3.08, 0.82], [5.5, 3.8, 8.51], [5.61, 5.19, 6.03], [6.05, 5.58, 10.34], [10.06, 5.38, 2.91], [4.73, 4.71, 3.54], [1.48, 0.58, 0.89], [3.03, 3.03, 8.57], [0.61, 10.16, 9.1], [1.92, 5.3, 3.79], [2.41, 0.84, 3.75], [9.14, 2.83, 2.86], [1.49, 8.09, 0.35], [7.76, 4.5, 4.57], [4.76, 2.05, 2.82], [4.15, 1.46, 10.64], [4.03, 7.29, 10.69], [3.37, 7.27, 2.58], [10.05, 5.69, 5.6], [3.21, 0.31, 7.9], [9.4, 0.07, 2.12], [7.6, 10.48, 6.19], [9.32, 7.87, 1.65], [1.03, 3.56, 1.7], [6.05, 7.02, 3.77], [1.12, 9.38, 2.76], [5.67, 1.17, 8.06], [3.71, 4.47, 1.12], [7.54, 5.35, 1.95], [7.16, 2.71, 6.53], [0.65, 7.11, 8.46]]}}, "density": {"method": "The volume that VASP's r²SCAN gave after the learned potential's quench.", "known_error": "Against 31 measured amorphous metals it was 3% high on average, and its root-mean-square error in a change was 9%.", "g_per_cm3": 16.0}, "resistivity": {"method": "Calculated by the Kubo–Greenwood formula, in r²SCAN without spin, by our plane-wave PAW DFT code, at 500 eV on a shifted 3×3×3 mesh. The formula's delta function is broadened to a half-width of 0.1 eV at 1/e of its height. The conductivity is averaged over the axes. The structure is VASP's relaxed one, with no thermal motion, so the temperature enters only by the Fermi function. Spin–orbit coupling, localisation beyond the cell, and a real sample's impurities, voids and surfaces are left out.", "known_error": "It narrowly missed our bar on 93 measured amorphous metals with under 40% of Mn, Fe and Co. It was about 10% low on average, and the root-mean-square error of the logarithm was 26% (32% among films), against 53% for one constant. By a split made afterwards, the 71 that are based on transition metals give 21% against 28%, with 83% of clearly different pairs in the right order, where our bar is 85%. All ten that measure over 300 µΩ cm came out at 0.4 to 0.7 of that. Only one of the 93 held nitrogen, and none was a boride or phosphide of an early transition metal.", "at_300_k_microohm_cm": 145.0, "at_other_broadenings_microohm_cm": {"0.05 eV": 152.0, "0.2 eV": 151.0, "0.4 eV": 150.0}, "notes_on_the_results": {"cautions": ["Among the checked alloys that were calculated at 100 to 200 µΩ cm, one constant did as well as this method (22%), so a small difference from another such alloy may not be real."]}}, "density_of_states": {"method": "Our sums over the same levels, in r²SCAN without spin, by our plane-wave PAW DFT code, each broadened by exp(−x²/s²) with s = 0.15 eV, and counting both spins.", "known_error": "It wasn't checked against measurements. A measured Sommerfeld coefficient is larger than the bare one, by the electrons' coupling to vibrations and spins.", "at_the_fermi_level_per_ev_and_atom": 0.43}, "run_times": ["r²SCAN ground state and Kubo–Greenwood sums in our DFT code (100 atoms): 123 s on 16 vCPUs (AMD EPYC)."]}